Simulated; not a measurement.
{"formula": "CeNi(BO3)2", "space_group": "R-3", "property": "electric field gradients and quadrupole couplings", "method": {"name": "r²SCAN+U (U = 1 eV on Ce and 2.4 eV on Ni)", "program": "our DFT code", "known_error": "In our tests on 74 crystals, none a known magnet or with a U, 83 quadrupole couplings lay typically 10% from the measured ones, but small ones can be far off, and in four salts with nearly degenerate d orbitals Fe's Mössbauer splittings were mostly 1.6 to 3 times too large."}, "notes": ["The gradients are for atoms at rest. Vzz is the tensor's principal value of largest size. A coupling is the size of eQVzz/h, for the isotope's tabulated quadrupole moment Q (Stone, IAEA, INDC(NDS)-0833, 2021).", "Spin–orbit coupling is left out, which can move the gradients at and beside Ce. In our tests it moved some heavy elements' by next to nothing, and Bi's in Bi₂Se₃ by over half.", "The gradient at Ni is less sure than the known error says. In our repeats of gradients over 0.3 × 10²¹ V/m² that passed our other checks, our DFT code's and VASP's sizes differed by over a quarter at 17 of 48 sites of Ni and 12 of 44 of Ir, against 4% of all others.", "The gradients are those of the magnetic state, whose order, uneven filling of the orbitals or slight distortion can give a site a gradient or an asymmetry that the structure's symmetry forbids. Where it makes a site's atoms differ, the largest is given. An NQR line leaves out the hyperfine field of that order, which would split it.", "The remaining notes are on the crystal's structure and ground state.", "In our tests on oxides of divalent Mn or Ni, the gap in r²SCAN with a U was mostly too narrow, by up to 1.8 eV.", "r²SCAN+U can choose the wrong magnetic order, or give one to a crystal that really has none."], "values": {"sites": {"Ce": {"Vzz_1e21_V_per_m2": null}, "Ni": {"Vzz_1e21_V_per_m2": -0.114, "asymmetry": 0.03, "isotope": "61Ni", "quadrupole_coupling_size_MHz": 0.445, "highest_NQR_line_MHz": 0.223}, "B": {"Vzz_1e21_V_per_m2": 2.71, "asymmetry": 0.0, "Vzz_axis": "along c", "isotope": "11B", "quadrupole_coupling_size_MHz": 2.66, "highest_NQR_line_MHz": 1.33}, "O": {"Vzz_1e21_V_per_m2": -5.45, "asymmetry": 0.73, "isotope": "17O", "quadrupole_coupling_size_MHz": 3.37, "highest_NQR_line_MHz": 0.932}}}, "structure": {"cell": {"a": 4.828, "c": 15.783}, "sites": [["Ce", "3a", 0, 0, 0], ["Ni", "3b", 0, 0, 0.5], ["B", "6c", 0, 0, 0.2421], ["O", "18f", 0.0213, 0.2949, 0.2451]], "relaxed_in": "r²SCAN+U (U = 1 eV on Ce and 2.4 eV on Ni)", "starting_structure": "a calculated one from the Alexandria database"}, "ground_state": {"method": "r²SCAN+U", "program": "our DFT code", "energy_above_hull_meV_per_atom": 28, "magnetic_order": "antiferromagnetic"}, "notes_on_the_results": {"notes": ["In 10²¹ V/m², Vzz comes out as −14.9 (asymmetry 0.00) at Ce. That isn't given as a value, since the f shell may be partly filled, and this calculation can't be relied on for which of its orbitals are filled.", "By Löwdin's projections, B's p orbital along the axis of Vzz holds 0.52 electrons, and the two across it 0.64 each on average. These counts move charge from anions to cations, so they compare only between sites with like neighbours, and to about 0.03 electron. In our tests an imbalance of under 0.2 electron followed the gradient poorly."]}, "run_times": {"this_property": ["Our DFT code, r²SCAN+U single point with electric field gradients (20 atoms, 216 k-points, spin-polarised): 67 s on 16 vCPUs (Intel Xeon).", "Our DFT code, r²SCAN+U single point (20 atoms, 216 k-points, spin-polarised): 1.7 min on 16 vCPUs (Intel Xeon).", "Together these used 45 vCPU-minutes."]}}